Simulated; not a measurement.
{"formula": "Na6(AsF6)F6", "space_group": "P-1", "property": "magnetic ground state among collinear orders", "method": {"name": "r²SCAN", "program": "dft", "known_error": "On insulators without a U in our tests, it told rightly whether a magnet has a net moment or is an antiferromagnet in 124 of 135, missed measured ordered moments by 0.4 μB on average, and gave an order to 9 of 22 that really have none. Its competing phases and elements may have used any of our builds. Put on one zero, their energies agreed within 0.13 meV per atom in nine of ten, but about one magnetic run in fifty ended in another state."}, "notes": ["The moments are spins alone, and a site's is that within a sphere whose radius is about 0.4 of its atom's shortest bond.", "A label such as F5 counts that element's sites, in the structure's order.", "Where the moments lie on non-metals, the gap in r²SCAN can be far narrower than a hybrid functional's."], "caution": "Some of these results are doubtful; see the notes after them.", "structure": {"cell": {"a": 6.176, "b": 6.196, "c": 6.939, "alpha": 96.78, "beta": 105.62, "gamma": 90.15}, "sites": [["Na", "2i", 0.2543, 0.5304, 0.3523], ["Na", "2i", 0.349, 0.1075, 0.6128], ["Na", "2i", 0.3621, 0.6532, 0.8481], ["As", "1a", 0, 0, 0], ["F", "2i", 0.0147, 0.2776, 0.0848], ["F", "2i", 0.1069, 0.4136, 0.5974], ["F", "2i", 0.1163, 0.9464, 0.2465], ["F", "2i", 0.2649, 0.0193, 0.9586], ["F", "2i", 0.455, 0.6424, 0.1688], ["F", "2i", 0.4733, 0.7675, 0.5991]], "relaxed_in": "r²SCAN", "starting_structure": "a calculated one from the Alexandria database"}, "values": {"magnetic_order": "ferromagnetic", "kind_of_order_is_decided_in_this_method": false, "net_moment_μB_per_formula_unit": 1.0, "magnetisation_T": 0.046, "site_moments_μB": {"F5": 0.05, "F2": 0.45}, "list_of_orders": [{"order": "parallel spins", "energy_meV_per_magnetic_atom": 0}, {"order": "parallel spins on F with the smaller F opposed", "energy_meV_per_magnetic_atom": 8.3}, {"order": "no moments", "energy_meV_per_magnetic_atom": 66}]}, "ground_state": {"method": "r²SCAN", "program": "dft", "energy_above_hull_meV_per_atom": 57}, "notes_on_the_results": {"notes": ["A rougher run with slight opposed spins ended close enough in energy to parallel spins that those may not be the lowest, so the kind of order isn't decided.", "By their coarse meshes of k-points, the list's energies can be several meV off.", "The crystal's relaxation moved far from the starting structure.", "The crystal's relaxation began in space group R-3 with 19 atoms in the primitive cell, and didn't keep that symmetry.", "This is the lowest state found from 11 collinear starts. The list's distances and energies, per magnetic atom, are from rougher runs with fewer k-points, on the structure relaxed from parallel spins. One rougher run, whose opposed spins are slight within the atomic spheres, ended 12.4 meV per magnetic atom above parallel spins, and isn't counted among the other states. So parallel spins may lead by less or not at all. The atoms that count as magnetic here are 1/6 of the F."]}}